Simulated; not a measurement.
{"series": "surface segregation, as the crystal changes (dopant: P; its sublattice: anion sites; face: (001)-c(4×4)β; cover: none)", "what_changes": "the crystal", "about": "These values are gathered from the members' own records, and the series may have further members that aren't given here. A pair of members is compared in the methods that have both. The methods disagree on it if two put it in opposite orders, each by more than any stated margin, and it's otherwise too close to tell if one is within that margin. Signs are counted likewise. A percentage is null where the mean size is within the margin. Agreement between methods doesn't show that they're right.", "quantities": [{"quantity": "the segregation energy from a deep layer to the lowest site in the outermost layer of the atoms that it replaces, with any cover left in place, in eV", "methods_and_checks": ["Plane-wave PAW DFT on slabs in the DFT code, with no zero-point terms. The structures were relaxed with r²SCAN+rVV10, and any other method is a single point on those. This sort of step missed our check against measurements. Against 6 measured segregation enthalpies on Si(001) and Ge(001), r²SCAN+rVV10 was off by 0.29 eV on average (53% of their mean size), and too low in 4. On the same structures the error was 0.30 eV (53%) in HSE06-D3(BJ), 0.26 eV (47%) in rev-vdW-DF2, 0.28 eV (51%) in RPBE. Of 9 differences over 0.3 eV between those cases, r²SCAN+rVV10 had the right sign in 8, and was off by 0.39 eV (72%) on average. The references are all one laboratory's, from growth that may not have reached equilibrium, and no compound was checked. RPBE has no dispersion term, so can put a state that dispersion binds, as it does a large adsorbed molecule, far too high. The methods' agreement is therefore also counted without it. "], "members": [{"member": "AlAs", "r²SCAN+rVV10": 0.51, "HSE06-D3(BJ)": 0.49, "rev-vdW-DF2": 0.55, "RPBE": 0.56, "ωB97M-V": 0.46}, {"member": "GaAs", "r²SCAN+rVV10": 0.39, "HSE06-D3(BJ)": 0.38, "rev-vdW-DF2": 0.41, "RPBE": 0.42, "ωB97M-V": 0.37}], "agreement": {"margin": 0.03, "all methods but RPBE": {"on_each_member's_sign": {"agree": 2, "disagree": 0}, "on_each_pair's_order": {"agree": 1, "disagree": 0}}, "all methods": {"on_each_member's_sign": {"agree": 2, "disagree": 0}, "on_each_pair's_order": {"agree": 1, "disagree": 0}}, "HSE06-D3(BJ) against r²SCAN+rVV10": {"on_each_member's_sign": {"agree": 2, "disagree": 0}, "on_each_pair's_order": {"agree": 1, "disagree": 0}, "mean_difference": -0.015, "mean_absolute_difference_as_percent_of_the_mean_size": 3.3, "mean_absolute_difference_in_changes_between_members_as_percent_of_their_mean_size": 8.3}, "rev-vdW-DF2 against r²SCAN+rVV10": {"on_each_member's_sign": {"agree": 2, "disagree": 0}, "on_each_pair's_order": {"agree": 1, "disagree": 0}, "mean_difference": 0.03, "mean_absolute_difference_as_percent_of_the_mean_size": 6.7, "mean_absolute_difference_in_changes_between_members_as_percent_of_their_mean_size": 16.7}, "ωB97M-V against r²SCAN+rVV10": {"on_each_member's_sign": {"agree": 2, "disagree": 0}, "on_each_pair's_order": {"agree": 1, "disagree": 0}, "mean_difference": -0.035, "mean_absolute_difference_as_percent_of_the_mean_size": 7.8, "mean_absolute_difference_in_changes_between_members_as_percent_of_their_mean_size": 25.0}, "RPBE against r²SCAN+rVV10": {"on_each_member's_sign": {"agree": 2, "disagree": 0}, "on_each_pair's_order": {"agree": 1, "disagree": 0}, "mean_difference": 0.04, "mean_absolute_difference_as_percent_of_the_mean_size": 8.9, "mean_absolute_difference_in_changes_between_members_as_percent_of_their_mean_size": 16.7}}}, {"quantity": "the segregation energy from a deep layer to the lowest site in the second outermost layer of the atoms that it replaces, with any cover left in place, in eV", "methods_and_checks": ["Plane-wave PAW DFT on slabs in the DFT code, with no zero-point terms. The structures were relaxed with r²SCAN+rVV10, and any other method is a single point on those. This sort of step missed our check against measurements. Against 6 measured segregation enthalpies on Si(001) and Ge(001), r²SCAN+rVV10 was off by 0.29 eV on average (53% of their mean size), and too low in 4. On the same structures the error was 0.30 eV (53%) in HSE06-D3(BJ), 0.26 eV (47%) in rev-vdW-DF2, 0.28 eV (51%) in RPBE. Of 9 differences over 0.3 eV between those cases, r²SCAN+rVV10 had the right sign in 8, and was off by 0.39 eV (72%) on average. The references are all one laboratory's, from growth that may not have reached equilibrium, and no compound was checked. RPBE has no dispersion term, so can put a state that dispersion binds, as it does a large adsorbed molecule, far too high. The methods' agreement is therefore also counted without it. "], "members": [{"member": "AlAs", "r²SCAN+rVV10": 0.14, "HSE06-D3(BJ)": 0.13, "rev-vdW-DF2": 0.16, "RPBE": 0.17, "ωB97M-V": 0.11}, {"member": "GaAs", "r²SCAN+rVV10": 0.1, "HSE06-D3(BJ)": 0.09, "rev-vdW-DF2": 0.11, "RPBE": 0.11, "ωB97M-V": 0.08}], "agreement": {"margin": 0.03, "all methods but RPBE": {"on_each_member's_sign": {"agree": 2, "disagree": 0}, "on_each_pair's_order": {"agree": 0, "disagree": 0, "too_close_to_tell": 1}}, "all methods": {"on_each_member's_sign": {"agree": 2, "disagree": 0}, "on_each_pair's_order": {"agree": 0, "disagree": 0, "too_close_to_tell": 1}}, "HSE06-D3(BJ) against r²SCAN+rVV10": {"on_each_member's_sign": {"agree": 2, "disagree": 0}, "on_each_pair's_order": {"agree": 1, "disagree": 0}, "mean_difference": -0.01, "mean_absolute_difference_as_percent_of_the_mean_size": 8.3, "mean_absolute_difference_in_changes_between_members_as_percent_of_their_mean_size": 0.0}, "rev-vdW-DF2 against r²SCAN+rVV10": {"on_each_member's_sign": {"agree": 2, "disagree": 0}, "on_each_pair's_order": {"agree": 1, "disagree": 0}, "mean_difference": 0.015, "mean_absolute_difference_as_percent_of_the_mean_size": 12.5, "mean_absolute_difference_in_changes_between_members_as_percent_of_their_mean_size": 25.0}, "ωB97M-V against r²SCAN+rVV10": {"on_each_member's_sign": {"agree": 2, "disagree": 0}, "on_each_pair's_order": {"agree": 0, "disagree": 0, "too_close_to_tell": 1}, "mean_difference": -0.025, "mean_absolute_difference_as_percent_of_the_mean_size": 20.8, "mean_absolute_difference_in_changes_between_members_as_percent_of_their_mean_size": 25.0}, "RPBE against r²SCAN+rVV10": {"on_each_member's_sign": {"agree": 2, "disagree": 0}, "on_each_pair's_order": {"agree": 1, "disagree": 0}, "mean_difference": 0.02, "mean_absolute_difference_as_percent_of_the_mean_size": 16.7, "mean_absolute_difference_in_changes_between_members_as_percent_of_their_mean_size": 50.0}}}]}